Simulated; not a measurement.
{"formula": "SrCa2MoO6", "space_group": "P2_1/c", "property": "band gap under pressure", "method": {"name": "r²SCAN, from cells of slightly less and more volume with the shape and atoms relaxed, at 0 K", "program": "dft", "known_error": "In our tests of r²SCAN on nine mostly stiff crystals without moments, the gap's dE/d ln V was on average 1.0 eV from the measured one and its dE/dP 7 meV per GPa, though a soft crystal's error per GPa can be many times that."}, "notes": ["The remaining notes are on the crystal's structure and ground state.", "The gap in r²SCAN is typically 20 to 30% too narrow, by our tests."], "values": {"gap_slope_with_pressure_meV_per_GPa": 10.7, "gap_slope_with_log_volume_eV": -1.17, "least_direct_gap_slope_with_log_volume_eV": -2.13, "hydrostatic_bulk_modulus_GPa": 110}, "structure": {"cell": {"a": 5.567, "b": 6.001, "c": 9.801, "beta": 123.67}, "sites": [["Sr", "2a", 0, 0, 0], ["Ca", "4e", 0.2177, 0.05, 0.7287], ["Mo", "2d", 0.5, 0, 0.5], ["O", "4e", 0.1728, 0.1587, 0.4628], ["O", "4e", 0.2546, 0.7384, 0.4053], ["O", "4e", 0.41, 0.0877, 0.2866]], "relaxed_in": "r²SCAN", "starting_structure": "a calculated one from the Alexandria database"}, "ground_state": {"method": "r²SCAN", "program": "dft", "energy_above_hull_meV_per_atom": 84, "band_gap_eV": 2.69, "magnetic_order": "none"}, "notes_on_the_results": {"notes": ["With 2% less and more volume (steps of 0.02 in ln V), and the shape and atoms relaxed, the pressure changes by +2.30 and −2.10 GPa, which is a bulk modulus of 110 GPa. Each 1% of volume changes a by 0.27%, b by 0.27% and c by 0.43%, and the angles too.", "The r²SCAN gap changes by +23 meV when squeezed and by −24 meV when stretched, so dE/d ln V is −1.17 eV and dE/dP is 10.7 meV per GPa.", "The least direct gap changes by +42 meV when squeezed and by −43 meV when stretched, so its dE/d ln V is −2.13 eV and its dE/dP is 19.3 meV per GPa."]}, "run_times": {"this_property": ["r²SCAN relaxation in a fixed cell, 7 runs (20 atoms, 140 k-points): from 15 s (2 steps) to 26 s (4 steps) on 16 vCPUs (AMD EPYC), summing to 2.4 min.", "r²SCAN single point with band energies, 3 runs (20 atoms, 36 k-points, bands at 57 k-points): 8 to 11 s each on 16 vCPUs (AMD EPYC), summing to 27 s.", "Together these used 45 vCPU-minutes."]}}